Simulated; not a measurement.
{"formula": "Ti5CO2N2", "space_group": "R-3m", "property": "phonon-limited electrical resistivity", "method": {"name": "An attempt at harmonic phonons and their coupling to the electrons by linear response in r²SCAN, without spin–orbit coupling", "program": "dft", "known_error": "In our tests, several metals that have been made had an imaginary phonon in PBEsol, and of the 48 that didn't, three had one in r²SCAN."}, "caution": "The crystal's structure or ground state is in some doubt; see the notes after the results.", "values": {"resistivity_300K_microohm_cm": null}, "structure": {"cell": {"a": 3.004, "c": 37.45}, "sites": [["Ti", "3a", 0, 0, 0], ["Ti", "6c", 0, 0, 0.1974], ["Ti", "6c", 0, 0, 0.3965], ["C", "3b", 0, 0, 0.5], ["O", "6c", 0, 0, 0.0984], ["N", "6c", 0, 0, 0.3003]], "relaxed_in": "r²SCAN", "starting_structure": "a calculated one, made by putting other elements into a structure from the Materials Project or the Crystallography Open Database and relaxing it with the learned potential PET-OMat"}, "ground_state": {"method": "r²SCAN", "program": "dft", "energy_above_hull_meV_per_atom": 45, "magnetic_order": "none", "kind_of_order_is_decided_in_this_method": false}, "notes_on_the_results": {"notes": ["No value is given. In r²SCAN it has an imaginary harmonic phonon, of 11.9i meV at q = (0.4, 0, 1) in the reciprocal axes of the cell that is given. The crystal may distort, or be held by its atoms' own motion, or the functional may be wrong. In that phonon, Ti has 73% of the atoms' mean square displacement and N 20%. That displacement is 61% in the plane of a and b and 39% along c. Of the mean square motion between Ti and its nearest neighbours (N, C and O), 15% is along the bonds and the rest across them. There were 2 runs, in which the phonons' mesh, the k-points and the Fermi surface's mesh stood for supercells of the following widths. At 12, 36 and 96 Å, some phonons came out imaginary between the calculated wavevectors. At 15, 30 and 120 Å, a calculated phonon was imaginary, at 11.9i meV.", "The remaining notes are on the crystal's structure and ground state.", "The magnetic order is undecided, since the lowest states are too close to rank with confidence."]}, "run_times": {"this_property": ["r²SCAN single point, 2 runs (10 atoms): 6 s (121 k-points) and 18 s (1,024 k-points) on 4 vCPUs (Intel Xeon).", "r²SCAN relaxation, 2 runs (10 atoms, 5 steps): 6 s (400 k-points) and 12 s (1,024 k-points) on 16 vCPUs (Intel Xeon).", "r²SCAN DFPT electron–phonon coupling with its ground state, Boltzmann resistivity and Eliashberg equations, completed despite an imaginary phonon (10 atoms, 432 k-points, 16-point q-mesh, 8,192-point fine k- and q-mesh): 48 min on 60 vCPUs (Intel Xeon).", "r²SCAN DFPT electron–phonon coupling with its ground state, Boltzmann resistivity and Eliashberg equations, stopped early after an imaginary phonon (10 atoms, 200 k-points, 25-point q-mesh): 98 s on 60 vCPUs (Intel Xeon).", "Together these used 49 vCPU-hours."]}}